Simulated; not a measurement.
{"formula": "K2ZrGe2O7", "space_group": "C2/c", "property": "lattice thermal conductivity", "of": {"temperature_K": 600}, "method": {"name": "the phonons' Boltzmann equation with three-phonon, four-phonon and isotope scattering, and wave-like tunnelling between branches, on forces from r²SCAN", "program": "The DFT code, phono3py 4.13 and FourPhonon 1.3, with our own scripts for the force constants", "known_error": "In our test of r²SCAN near 300 K on 7 crystals with such strongly damped phonons, it was typically a factor of 1.4 from the measured value, and mostly too low."}, "notes": ["The conductivity is a mean over directions, for the perfect lattice as it is at 0 K, whether or not that survives to this temperature.", "The force constants were fitted to the forces in 70 randomly displaced supercells, with Born charges found by perturbation theory with r²SCAN.", "The strongest bonds set the cubic forces' share, which says little of a loosely held atom.", "The carriers' medians are weighted by the heat that each mode carries, and that of the free path needn't be the product of the other two. These medians follow whichever modes still carry the heat, so more scattering can raise them.", "Branches are counted from the lowest at each wavevector.", "The phonons' mesh has 270 wavevectors, and a listed mode's share of the heat is that of all its equivalent wavevectors together. The modes nearest Γ also stand for the longer waves that the mesh misses, so their shares, and those of the lowest frequencies, depend on the mesh. The four-phonon rates are sampled at random, so the lifetime and share of a mode that is scattered mostly that way can be far off.", "Tunnelling between branches is in the conductivity, and is left out of the shares of the heat and of the medians.", "An element's sites are numbered in the order in which the structure lists them.", "Wavevectors q are in the reciprocal axes of the conventional cell.", "The remaining notes are on the crystal's structure and ground state.", "The gap in r²SCAN is typically 20 to 30% too narrow, by our tests."], "caution": "Some of these results are doubtful; see the notes after them.", "structure": {"cell": {"a": 9.992, "b": 5.56, "c": 12.964, "beta": 105.21}, "sites": [["K", "8f", 0.1502, 0.2088, 0.6795], ["Zr", "4c", 0.25, 0.25, 0], ["Ge", "8f", 0.0363, 0.2811, 0.3781], ["O", "4e", 0, 0.1391, 0.25], ["O", "8f", 0.1221, 0.4488, 0.8716], ["O", "8f", 0.1268, 0.3404, 0.1022], ["O", "8f", 0.1319, 0.0599, 0.4587]], "relaxed_in": "r²SCAN", "starting_structure": "a measured one from the Crystallography Open Database"}, "values": {"conductivity_W_per_m_K": 1.4, "conductivity_by_axis_W_per_m_K": {"a": 1.5, "b": 1.5, "c": 1.4}, "principal_conductivities_W_per_m_K": [1.2, 1.5, 1.5], "isotopically_pure_conductivity_W_per_m_K": 1.4, "conductivity_in_100_nm_grains_W_per_m_K": 1.4, "conductivity_by_axis_within_one_100_nm_grain_W_per_m_K": {"a": 1.4, "b": 1.4, "c": 1.3}, "frequency_below_which_heat_is_carried_in_100_nm_grains_cm-1": {"50%": 65, "90%": 328}, "percent_of_heat_by_the_lowest_three_branches_in_100_nm_grains": 47, "lattice_thermal_diffusivity_mm2_per_s": 0.54, "isochoric_heat_capacity_MJ_per_m3_K": 2.64, "heat_carriers": {"median_free_path_nm": 3.3, "median_speed_km_per_s": 2.6, "median_lifetime_ps": 1.4, "percent_of_heat_capacity_that_carries_half_the_heat": 0.94}, "frequency_below_which_heat_is_carried_cm-1": {"50%": 59, "90%": 304}, "percent_of_heat_by_frequency_cm-1": {"0 to 50": 40, "50 to 100": 24, "100 to 150": 9, "150 to 200": 6, "200 to 250": 5, "250 to 300": 4, "300 to 350": 2, "350 to 400": 2, "400 to 450": 2, "over 450": 3}, "percent_of_heat_by_branch": {"1": 17, "2": 22, "3": 12, "4": 7, "5": 3, "6": 1, "7 to 72": 38}, "modes_that_carry_the_most_heat": [{"branch": 3, "at": "q = (1/5, 0, 0)", "equivalent_wavevectors": 2, "frequency_cm-1": 42, "speed_km_per_s": 6.4, "lifetime_ps": 5.4, "percent_of_heat": 4.5}, {"branch": 2, "at": "q = (0, 1/9, 1/3)", "equivalent_wavevectors": 4, "frequency_cm-1": 40, "speed_km_per_s": 3.4, "lifetime_ps": 5.3, "percent_of_heat": 2.7}, {"branch": 2, "at": "q = (1/5, 1/9, 0)", "equivalent_wavevectors": 4, "frequency_cm-1": 34, "speed_km_per_s": 3.5, "lifetime_ps": 5.9, "percent_of_heat": 2.7}, {"branch": 3, "at": "q = (0, 1/9, 0)", "equivalent_wavevectors": 2, "frequency_cm-1": 39, "speed_km_per_s": 5.5, "lifetime_ps": 4.2, "percent_of_heat": 2.6}, {"branch": 2, "at": "q = (0, 1/9, 0)", "equivalent_wavevectors": 2, "frequency_cm-1": 24, "speed_km_per_s": 3.4, "lifetime_ps": 11, "percent_of_heat": 2.4}, {"branch": 2, "at": "q = (0, 0, 1/3)", "equivalent_wavevectors": 2, "frequency_cm-1": 28, "speed_km_per_s": 2.9, "lifetime_ps": 7.3, "percent_of_heat": 1.8}, {"branch": 2, "at": "q = (1/5, 1/9, −1/3)", "equivalent_wavevectors": 4, "frequency_cm-1": 42, "speed_km_per_s": 3.3, "lifetime_ps": 4.0, "percent_of_heat": 1.8}, {"branch": 4, "at": "q = (0, 0, 1/3)", "equivalent_wavevectors": 2, "frequency_cm-1": 45, "speed_km_per_s": 4.8, "lifetime_ps": 2.7, "percent_of_heat": 1.7}], "heat_capacity_weighted_anharmonic_linewidth_percent_of_frequency": 7.0, "that_linewidth_without_four_phonon_scattering_percent": 4.5, "cubic_forces_at_classical_thermal_displacements_percent_of_harmonic": 23, "four_phonon_percent_of_heat_carrying_phonons_scattering": 29, "tunnelling_percent_of_conductivity": 51}, "ground_state": {"method": "r²SCAN", "program": "dft", "energy_above_hull_meV_per_atom": 0, "magnetic_order": "none"}, "notes_on_the_results": {"notes": ["The direction of the lowest principal value lies 24° from the normal to a and b.", "The conductivity would be 25% higher without four-phonon scattering, and unchanged in the relaxation-time approximation.", "Our own correction for the longest sound waves, which phono3py's mesh samples poorly, gives 7% of the conductivity.", "The grains' walls are taken to scatter every phonon. The conductivity in grains includes 0.72 W/(m K) of tunnelling, which was calculated again with the walls' scattering added to the modes' widths. The values by axis within one grain include tunnelling.", "Tunnelling isn't calculated again for the mean values without four-phonon scattering and with one isotope of each element, but is held at 0.72 W/(m K).", "By the fitted force constants, the lowest optical mode at Γ is 53 cm⁻¹, moving the atoms mostly along a, with 32% of its kinetic energy on Ge, 31% on O (12% on O3 and 11% on O4) and 28% on Zr; and the lowest mode of the waves that double the cell, at q = (0, 0, 1/2), is 35 cm⁻¹, moving the atoms mostly along a, with 32% of its kinetic energy on Ge, 28% on O, 24% on Zr and 16% on K. Under 40 cm⁻¹ the fit can be off by tens of cm⁻¹, and can hide a weak instability. A mode can be low because its atoms are heavy, so these shares needn't show which atom is held most loosely.", "At 600 K its phonons are strongly damped. Heat then also shifts their frequencies, which is left out, and can change the value by a third or more.", "A separate calculation of its harmonic spectrum, by frozen waves, found no imaginary mode at its own wavevectors."]}, "run_times": {"this_property": ["Drawing of randomly displaced supercells: 3 s on 4 vCPUs (AMD EPYC).", "r²SCAN single point, 70 runs: from 7 s (72 atoms, 4 k-points) to 30 s (120 atoms, 6 k-points) on 16 vCPUs (AMD EPYC), summing to 17 min.", "r²SCAN single point, 4 runs (72 atoms, 3 k-points): 19 to 20 s each on 4 vCPUs (AMD EPYC), summing to 77 s.", "r²SCAN DFPT permittivity and Born charges with their ground state (24 atoms, 32 k-points, further k-points of its own for the field's response): 30 s on 16 vCPUs (Intel Xeon).", "phono3py and FourPhonon, phonon Boltzmann transport with three-phonon scattering and randomly sampled four-phonon processes, after a fit of force constants to given forces (24 atoms, 270 three-phonon q-points): 7.5 min on 16 vCPUs (Intel Xeon).", "Together these used 6.6 vCPU-hours."]}}